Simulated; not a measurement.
{"formula": "RhPO4", "space_group": "Imma", "property": "pair of antisites", "of": {"defect": "O and P on each other's sites", "ends_as": "another defect, in which an exchanged atom lies far from the site that it was given", "charge": 0}, "method": {"name": "r²SCAN supercell, relaxed in a fixed cell", "program": "dft", "known_error": "It wasn't checked against measurement; in our tests larger cells changed it by up to 0.52 eV, and may change it by more where the two atoms aren't neighbours or leave their sites."}, "notes": ["Two nearby atoms of unlike elements, from among O and P, were exchanged in a supercell of 108 atoms that repeats every 10.4 Å, and all atoms were relaxed in the fixed cell.", "Only the neutral defect was calculated, though in a crystal with a gap a charged one may cost less.", "An element's sites are numbered in the order in which the structure lists them.", "The remaining notes are on the crystal's structure and ground state.", "In our tests on compounds of Rh, Ir, Pd, Pt or Au with oxygen or a halogen, the gap in r²SCAN was typically 30 to 50% narrower than HSE06's, which may itself be too wide."], "values": {"energy_to_exchange_two_nearby_atoms_eV": 7.01}, "structure": {"cell": {"a": 10.419, "b": 13.165, "c": 6.413}, "sites": [["Rh", "4a", 0, 0, 0], ["Rh", "8g", 0.25, 0.1314, 0.25], ["P", "4e", 0, 0.25, 0.0808], ["P", "8g", 0.25, 0.5758, 0.25], ["O", "8h", 0, 0.1535, 0.9522], ["O", "8i", 0.1223, 0.25, 0.2267], ["O", "16j", 0.1373, 0.0069, 0.2223], ["O", "16j", 0.2243, 0.1386, 0.5604]], "relaxed_in": "r²SCAN", "starting_structure": "a calculated one from the Materials Project"}, "ground_state": {"method": "r²SCAN", "program": "dft", "energy_above_hull_meV_per_atom": 0, "magnetic_order": "none"}, "notes_on_the_results": {"notes": ["The cheapest pair that stays exchanged is O3–P2 (1.61 Å), whose exchange takes 7.01 eV.", "The exchanged O ends 1.0 Å from the site that it was given, so the energy is that of what the swap turns into, and not of a plain pair of antisites. The distances that shorten by 0.4 Å or more, to under 3.6 Å, are 1 O–P from 2.54 to 1.51 Å, 1 O–Rh from 3.29 to 2.64 Å, 1 P–Rh from 4.02 to 3.42 Å, 1 O–Rh from 4.09 to 3.30 Å, 1 O–Rh from 3.77 to 3.31 Å, 1 O–P from 3.78 to 2.99 Å and 8 more, which may include new bonds. In all, 3 O move by 0.7 to 1.0 Å.", "The crystal's gap in r²SCAN is 1.51 eV, and the swap leaves 1.0 empty states in it, about 0.7 eV above the valence band, and 1.0 empty states about 0.2 eV above the valence band.", "A learned potential (PET-OMat) gave DFT its first guesses. It also pushed the atoms around this pair to look for other minima, and the lowest that it reached in that way led DFT to a higher form. Also relaxed: O3–P2 (1.61 Å) from a pushed guess, 0.07 eV higher; O2–P1 (1.58 Å), 3.49 eV higher; O4–P2 (3.96 Å), 4.59 eV higher. O4–P2 (1.49 Å) doesn't count, since on relaxing one of the two atoms goes back to its own site. But the exchange of O4–P2 (1.49 Å) then leaves another defect, with an atom of O 1.1 Å from the nearest O site. That takes only about 4.9 eV, on the relaxation's k-points and with no further check, so the crystal may disorder more easily than its swap suggests. Further pairs were relaxed only with that potential, which puts O1–P1 (1.51 Å), O1–P2 (3.08 Å), O4–P1 (3.35 Å) and 7 more higher, though it can misrank them. The relaxation kept any symmetry that the pair has, which may be all that stops its atoms from going back."]}, "run_times": {"this_property": ["The learned potential PET-OMat, relaxations of a supercell with an antisite pair, 2 runs (108 atoms): 2.8 min (3 defect positions) and 3.9 min (11 defect positions) on 16 vCPUs (AMD EPYC).", "r²SCAN relaxation in a fixed cell, 12 runs (108 atoms, 9 k-points): from 55 s (6 steps) to 3.3 min (spin-polarised, 10 steps) on 16 vCPUs (AMD EPYC), summing to 25 min.", "r²SCAN single point, 19 runs (108 atoms, spin-polarised): from 63 s (9 k-points) to 2.1 min (16 k-points) on 16 vCPUs (AMD EPYC), summing to 26 min.", "r²SCAN single point, 2 runs (36 atoms): 17 s (3×3×3 k-mesh) and 20 s (48 k-points) on 4 vCPUs (AMD EPYC).", "Together these used 15 vCPU-hours.", "Its runs, timed or not, include those on the perfect crystal."]}}